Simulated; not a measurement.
{"formula": "Pb(OH)I", "space_group": "Pnma", "property": "effective masses", "method": {"name": "r²SCAN without spin–orbit coupling or phonons, as the bare bands' conductivity masses, averaged over each edge's carriers at 300 K", "program": "The DFT code and BoltzTraP2 26.3.1", "known_error": "Without spin–orbit coupling, masses in compounds of Tl, Pb, Bi, Po or At can be far off, and in our tests on two lead chalcogenides were about four times the measured ones or more."}, "notes": ["A carrier's mass is the harmonic mean over directions.", "The distance to the next band is the least at one k-point, among the states within 0.1 eV of the edge.", "Spin–orbit coupling on its heavy atoms can change the masses markedly.", "Coordinates of k are in the reciprocal axes of the conventional cell.", "The remaining notes are on the crystal's structure and ground state.", "The gap in r²SCAN is typically 20 to 30% too narrow, by our tests.", "With spin–orbit coupling a gap in r²SCAN is usually too narrow, so it needn't be nearer the real one than the gap without."], "values": {"electron_mass_mₑ": 0.66, "electron_masses_by_direction_mₑ": {"along b": 0.38, "along a": 0.63, "along c": 2.8}, "electron_density_of_states_mass_mₑ": 1.3, "effective_density_of_conduction_states_at_300_K_per_cm3": 3.8e+19, "conduction_bottom_at": "near k = (0.33, 0, 0)", "distance_to_the_next_conduction_band_eV": 0.0, "hole_mass_mₑ": 1.3, "hole_masses_by_direction_mₑ": {"along b": 0.6, "along a": 2.5, "along c": 5.4}, "hole_density_of_states_mass_mₑ": 2.7, "effective_density_of_valence_states_at_300_K_per_cm3": 1.1e+20, "valence_top_at": "Γ", "distance_to_the_next_valence_band_eV": 0.0}, "structure": {"cell": {"a": 7.913, "b": 4.233, "c": 10.558}, "sites": [["Pb", "4c", 0.1803, 0.25, 0.0794], ["O", "4c", 0.3858, 0.25, 0.4656], ["H", "4c", 0.3145, 0.25, 0.3911], ["I", "4c", 0.4483, 0.25, 0.819]], "relaxed_in": "r²SCAN", "starting_structure": "a calculated one from the Materials Project"}, "ground_state": {"method": "r²SCAN", "program": "dft", "energy_above_hull_meV_per_atom": 0, "magnetic_order": "none"}, "run_times": {"this_property": ["r²SCAN single point with band energies, 6 runs (16 atoms, 36 k-points): from 7 s (bands at 36 k-points) to 24 s (bands at 320 k-points) on 16 vCPUs (AMD EPYC), summing to 1.8 min.", "r²SCAN single point with band energies (16 atoms, 36 k-points, bands at 1 k-point): 8 s on 4 vCPUs (AMD EPYC).", "BoltzTraP2, band interpolation and Boltzmann transport (16 atoms, 10 bands, 709 irreducible k-points): 24 s on 4 vCPUs (AMD EPYC).", "Together these used 30 vCPU-minutes."]}}